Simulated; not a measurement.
{"formula": "CoSb2O6", "space_group": "P4_2/mnm", "property": "relaxed structure and ground state", "method": {"name": "B3LYP", "program": "dft", "in_general": "The crystal is relaxed with density functional theory in a plane-wave PAW code, using B3LYP, a hybrid functional that was fitted to molecules, with a fifth of exact exchange, with spin. DFT starts from a learned potential's guess (PET-MAD or PET-OMat) where that lies near the starting structure, and from the starting structure too where the guess goes far. A few collinear magnetic orders are tried wherever a moment survives, and the relaxation keeps the starting symmetry unless such an order lowers it. All this is at 0 K, for perfectly ordered crystals, without zero-point energy, spin–orbit coupling, a Hubbard U or long-range dispersion forces. Here r²SCAN relaxes each crystal first and searches its magnetic orders. B3LYP then relaxes it again on a coarser k-mesh, and its energy is corrected to the usual mesh by the change that r²SCAN shows between the two. In HSE06, where we tested it, that leaves an error of about 2 meV per atom in an insulator, and up to 20 in a metal. Where both functionals give a crystal no moments and a gap of over 0.15 eV, and r²SCAN shows that the coarser mesh displaces its structure, that is corrected in the same way.", "caveats": ["The hcp Co that was compared keeps the crystal's symmetry. In our tests in HSE06, a state of its d orbitals with lower symmetry lay up to 0.11 eV per atom below that, though still above fcc Co."]}, "notes": ["The hcp Co that was compared keeps the crystal's symmetry. In our tests in HSE06, a state of its d orbitals with lower symmetry lay up to 0.11 eV per atom below that, though still above fcc Co."], "caution": "Some of these results are doubtful; see the notes after them.", "values": {"volume_Å3_per_atom": 11.55, "density_g_per_cm3": 6.36, "band_gap_eV": 1.95, "least_direct_gap_eV": 1.95, "magnetic_order": "antiferromagnetic", "net_spin_moment_μB_per_formula_unit": 0.0, "largest_atomic_spin_moment_μB": 2.61}, "structure": {"cell": {"a": 4.71, "c": 9.373}, "sites": [["Co", "2a", 0, 0, 0], ["Sb", "4e", 0, 0, 0.332], ["O", "4f", 0.3116, 0.3116, 0], ["O", "8j", 0.3011, 0.3011, 0.3262]], "relaxed_in": "B3LYP", "starting_structure": "a measured one from the Crystallography Open Database", "before_relaxation": {"space_group": "P4_2/mnm", "cell": {"a": 4.65, "c": 9.276}, "sites": [["Co", "2a", 0, 0, 0], ["Sb", "4e", 0, 0, 0.3358], ["O", "4f", 0.3082, 0.3082, 0], ["O", "8j", 0.3026, 0.3026, 0.3264]]}}, "measured": ["Measured at an unlisted temperature: a = 4.650 Å and c = 9.276 Å (Reimers et al., Journal of Solid State Chemistry 83, 20, 1989; COD 1530639). The relaxed volume is 3.7% larger. In the measured cell, the relaxed fractional coordinates put every atom within 0.04 Å of its measured place."], "notes_on_the_results": {"notes": ["Relaxed CoSb₂O₆: space group P4_2/mnm, 18 atoms in the primitive cell, 11.55 Å³ per atom, 6.36 g/cm³", "Neighbours: Co has 6 O (2 at 2.08 and 4 at 2.10 Å) [CoO₆ octahedron, angles 78 to 102°]. Sb has 6 O (2 at 1.99 and 4 at 2.01 Å) [SbO₆ octahedron, angles 77 to 100°]. O1 has 2 Sb at 2.01 Å and 1 Co at 2.08 Å. O2 has 2 Sb at 1.99 and 2.01 Å and 1 Co at 2.10 Å. The shortest Co–Sb distance is 3.11 Å and Sb–Sb 3.15 Å.", "Elemental Sb couldn't be calculated in B3LYP, so there is no formation energy.", "Magnetism: antiferromagnetic, with no net moment. Spins are opposed in half of the Co–Co pairs at 4.71 Å and in half at 5.75 Å. The spins form (100) layers 2.4 Å apart, two up and two down. The moments within atomic spheres, whose radii are about 0.4 of each atom's shortest bond and so grow with it, are Co ±2.61, O1 ±0.03, O2 ±0.03 μB. r²SCAN searched the magnetic orders from six collinear starts, and its best with opposed spins was then relaxed in B3LYP, as were parallel spins. In B3LYP it lies 3.8 meV per Co below them. In r²SCAN itself, the best order with opposed spins lies 6.3 meV per Co below parallel spins.", "B3LYP began from r²SCAN's result, and ran on a coarser k-mesh. r²SCAN makes this crystal a metal, unlike B3LYP, so it can't correct the energy for that mesh, which may leave it off by a few meV per atom.", "r²SCAN had relaxed the crystal to 11.26 Å³ per atom.", "The first relaxation, in r²SCAN, ended with no gap, so B3LYP was also started from the starting structure. That start ended within 4 meV per atom of the first, which is too near to rank them on these k-meshes. The first one's result is given.", "Band gap (B3LYP): 1.95 eV, direct. That is in the zone of the magnetic cell, which is twice as large as the crystal's primitive cell and folds its bands. On this structure r²SCAN's gap is 0.07 eV, and direct."]}, "run_times": {"this_calculation": ["r²SCAN single point, 17 runs: from 9 s (18 atoms, 100 k-points, light settings) to 1.8 min (36 atoms, 64 k-points, spin-polarised, light settings) on 4 vCPUs, summing to 6.6 min.", "r²SCAN single point, 17 runs (spin-polarised): from 11 s (18 atoms, 432 k-points) to 46 s (36 atoms, 216 k-points) on 16 vCPUs, summing to 7.5 min.", "r²SCAN relaxation (18 atoms, 192 k-points, spin-polarised, 5 steps): 62 s on 4 vCPUs (Intel Xeon Platinum 8175M).", "r²SCAN+U single point, 12 runs: from 8 s (18 atoms, 54 k-points, spin-polarised, light settings) to 44 s (18 atoms, 192 k-points, spin-polarised) on 4 vCPUs, summing to 5.0 min.", "r²SCAN+U single point, 4 runs (36 atoms, spin-polarised): from 15 s (32 k-points, light settings) to 83 s (96 k-points) on 16 vCPUs (Intel Xeon), summing to 2.3 min.", "r²SCAN+U search for the lowest filling of the orbitals, 2 runs (spin-polarised, light settings): 35 s (36 atoms, 8 k-points) and 40 s (18 atoms, 16 k-points) on 4 vCPUs.", "B3LYP single point, 2 runs (36 atoms, 32 k-points, spin-polarised): 93 s to 1.8 min each on 32 vCPUs.", "B3LYP single point, 3 runs (spin-polarised): from 63 s (18 atoms, 64 k-points) to 2.3 min (36 atoms, 45 k-points) on 16 vCPUs (Intel Xeon), summing to 4.4 min.", "PBEsol+U single point, 8 runs (spin-polarised): from 6 s (18 atoms, 18 k-points) to 36 s (36 atoms, 8 k-points) on 4 vCPUs, summing to 2.1 min.", "PBEsol+U search for the lowest filling of the orbitals, 4 runs (spin-polarised, light settings): from 14 s (18 atoms, 18 k-points) to 1.9 min (36 atoms, 8 k-points) on 4 vCPUs, summing to 3.5 min.", "B3LYP single point, 2 runs (36 atoms, 32 k-points, spin-polarised): 4.5 to 5.0 min each on 32 vCPUs (AMD EPYC).", "B3LYP single point, 2 runs (18 atoms, 64 k-points, spin-polarised): 82 s to 2.1 min each on 16 vCPUs.", "B3LYP relaxation, 2 runs (36 atoms, 32 k-points, spin-polarised, 6 steps): 2.3 to 2.7 min each on 32 vCPUs (AMD EPYC).", "B3LYP relaxation, 2 runs (18 atoms, 64 k-points, spin-polarised, 6 steps): 1.9 to 3.7 min each on 16 vCPUs.", "r²SCAN single point with band energies, 2 runs (36 atoms, 224 k-points, spin-polarised): 44 s (bands at 4 k-points) and 1.9 min (bands at 129 k-points) on 16 vCPUs (AMD EPYC).", "Together these used 18 vCPU-hours."]}}